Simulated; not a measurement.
{"formula": "CrMnRuGe", "space_group": "I-4m2", "property": "orbital make-up of the electronic states", "method": {"name": "r²SCAN, with Löwdin's projections of the states", "program": "our DFT code", "known_error": "In our tests on 61 crystals, our DFT code and VASP agreed within 0.05 eV on a centre and 1 point on a share nine times in ten, but another choice of orbitals often changes a share by 10 to 60% of itself, and typically moves a centre by 0.1 eV, or by 0.3 for an early metal's d and 0.7 for a metal's p."}, "notes": ["Our DFT code projects the states on free atoms' orbitals, made orthogonal by Löwdin's method, and our own script averages over energy, so counts and shares are approximate.", "A shell's centre is the mean energy of the middle 80% of its filled states, over all its element's atoms, and its marks are the means around their 10% and 90% points. Its count includes its share of the bonds, so a formally empty shell has one too.", "Energies are from the Fermi level, and states are counted down to −12 eV, or −17 for Cr 3d, Ge 4s and Ge 4p. A shell may have gaps between its marks, so its centre is a mean and needn't be a level. Weight in a distant band can pull a mark far out, and the centre too.", "Densities of states are of both spins, and are converged to about 5%, except beside narrow peaks and in dips. Those at the Fermi level are averaged over about 0.1 eV, so beside a steep edge they take in its tail.", "The rest of the states lies in shells that aren't named, such as most elements' outer s, or in no orbital, as between the atoms. Most metals' empty p shells aren't projected on, so their neighbours' counts and shares take in part of that weight.", "The remaining notes are on the crystal's structure and ground state.", "r²SCAN puts the magnetic metals Cr, Fe and Co too low in energy beside many of their compounds, so one that has been made can seem unstable, most of all where that element is among its competing phases.", "r²SCAN can give a metal moments that are too large, or that the real one lacks, and can choose the wrong order."], "structure": {"cell": {"a": 3.767, "c": 7.716}, "sites": [["Cr", "2a", 0, 0, 0], ["Mn", "2c", 0, 0.5, 0.25], ["Ru", "2d", 0, 0.5, 0.75], ["Ge", "2b", 0, 0, 0.5]], "relaxed_in": "r²SCAN", "starting_structure": "a calculated one from the Open Quantum Materials Database"}, "values": {"filled_shells": {"Cr 3d": {"electrons_per_atom": 5.0, "centre_eV": -2.12, "lower_mark_eV": -4.6, "upper_mark_eV": -0.5}, "Mn 3d": {"electrons_per_atom": 5.6, "centre_eV": -2.96, "lower_mark_eV": -4.7, "upper_mark_eV": -1.2}, "Ru 4d": {"electrons_per_atom": 7.5, "centre_eV": -2.59, "lower_mark_eV": -4.9, "upper_mark_eV": -0.7}, "Ge 4s": {"electrons_per_atom": 1.4, "centre_eV": -9.71, "lower_mark_eV": -10.8, "upper_mark_eV": -4.1}, "Ge 4p": {"electrons_per_atom": 3.1, "centre_eV": -4.1, "lower_mark_eV": -6.1, "upper_mark_eV": -1.0}}, "states_at_the_fermi_level_per_eV_per_atom": 0.39, "mean_states_per_eV_per_atom_in_ranges_from_the_fermi_level": {"−1.5 to 0 eV": 0.9, "−0.3 to 0 eV": 0.53, "0 to 0.3 eV": 0.35, "0 to 1.5 eV": 0.5}, "shares_at_the_fermi_level_percent": {"Cr 3d": 34, "Ru 4d": 31, "Mn 3d": 16, "Ge 4p": 10, "Ge 4s": 1, "the rest": 9}, "states_at_the_fermi_level_per_eV_per_atom_of_its_element": {"Cr 3d": 0.52, "Mn 3d": 0.24, "Ru 4d": 0.47, "Ge 4s": 0.021, "Ge 4p": 0.15}}, "ground_state": {"method": "r²SCAN", "program": "our DFT code", "energy_above_hull_meV_per_atom": 40, "magnetic_order": "ferrimagnetic"}, "notes_on_the_results": {"notes": ["Within 1.5 eV of the Fermi level the density of states, per eV and atom and averaged over about 0.1 eV, is highest (1.12) at −0.85 eV. Within 1.5 eV of the Fermi level it is lowest (0.29) at +0.30 eV.", "The remaining notes are on the crystal's structure and ground state.", "The crystal's relaxation began in space group F-43m with 4 atoms in the primitive cell, and didn't keep that symmetry."]}, "run_times": {"this_property": ["Our DFT code, r²SCAN single point with density of states (8 atoms, 500 k-points, 2,601-point k-mesh for the density of states, spin-polarised): 5.5 min on 4 vCPUs (Intel Xeon)."]}}